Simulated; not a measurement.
{"property": "adsorption energy", "adsorbate": "SiCl4", "adsorbate_name": "silicon tetrachloride", "adsorbate_formula": "Cl4Si", "surface": "bare Ag(111)", "series": ["Adsorption of the compounds MCl4 on bare Ag(111), changing the central atom M", "Adsorption of SiCl4 on the close-packed faces of bare metals, changing the metal"], "definition": "The energy of the slab with one adsorbate, less those of the relaxed clean slab and the free adsorbate, so that a negative one means binding. It has no zero-point, thermal or spin–orbit term.", "method": "Plane-wave PAW DFT, with a dipole correction and Gaussian smearing of 0.2 eV, extrapolated to none. r²SCAN+rVV10 relaxed the slabs at a cutoff of 570 eV with a shifted 2×2 mesh, and their energies are single points with a shifted 4×4 mesh. rev-vdW-DF2 and vdW-DF2 each relaxed the lowest structure and its references again, with no search of its own (so a looser form may be lower in it) and with the slab scaled to its own lattice, at 510 eV (570 for vdW-DF2). The free adsorbate is in a box, at Γ with 0.01 eV of smearing. The DFT code's cutoffs are the middle of a smooth edge, and its single points have its search for lower electronic states. The slab's runs have no spin.", "slab": "The slab was cut from the bulk crystal, with 4 atomic layers. The lowest 2 are held at the bulk's places. Its cell has 64 Ag, and one adsorbate on one side, which is 0.87 per nm².", "search": "The learned potential PET-MAD with D3 and another learned potential proposed poses from 208 starts and 48 further moves. DFT took a few steps in 10 trials, and went on to relax 4. The search was for the whole molecule, and didn't look for its reactions, whose products may lie much lower. Starts were put in contact, so a barrier may lie between the gas and a structure here.", "known_errors": "Against 16 measured energies of NH₃ and small organic molecules on Cu, Ag, Au and Pt, r²SCAN+rVV10 failed our check. It missed them by 0.22 eV on average (31% of their mean), always binding too strongly, and changes between like cases by 0.22 eV (42%). The other methods' errors in the energies were 11% in rev-vdW-DF2, 34% in vdW-DF2 and 55% in RPBE (4 cases). None of those adsorbates had Cl or Si. Against the RPA on its own structures, on Cu, Ru, Mo and TiN, r²SCAN+rVV10 bound molecules more strongly by 0.42 eV on average (44%, in 38 cases), and atoms and radicals by 0.45 eV (12%, in 17). rev-vdW-DF2 did so by 21% and 13%. In 70 random cases, two searches that were at least as thorough as this one differed by over 0.05 eV in five (by up to 1.2 eV, or about 50%), and in a sixth only one of them found a minimum with the molecule whole. So a lower structure is missed in a few per cent or more. In 25 cases, 1.3 to 2 times the area moved the energy by 0.02 eV on average (1%), and 0.19 at most. On ten metallic faces two more held layers moved CO's and O's energies by 0.06 eV on average (2%), and by 0.13 at most.", "adsorption_energy_eV": {"r²SCAN+rVV10": -0.51, "rev-vdW-DF2": -0.37, "vdW-DF2": -0.35}, "agreement": "The 3 functionals agree on the sign. They span 0.16 eV, or 31% of r²SCAN+rVV10's value.", "lower_product_from_another_start": {"about": "So in r²SCAN+rVV10 the whole adsorbate is at best metastable. The barrier to this wasn't calculated and may be high, and other products may lie lower.", "binding": "It is split into Cl3Si (bonded to the surface's Ag) and Cl (bonded to the surface's Ag). Within the adsorbate 1 Si–Cl bond opened.", "energy_from_the_same_zero_eV": {"r²SCAN+rVV10": -0.85, "rev-vdW-DF2": -0.51, "vdW-DF2": -0.3}}, "log10_of_the_desorption_rate_per_s": {"about": "Only an estimate, which takes the binding energy for the barrier. Its prefactor of 1e16 per second is assumed, and could be off by two or three powers of ten. Each 0.1 eV of error in the energy is about another, and r²SCAN+rVV10 mostly binds too strongly, so the true rate is probably higher, and may lie outside the range. A reaction may come first.", "150 °C": {"r²SCAN+rVV10": 10, "range_over_the_functionals": [10, 12]}, "300 °C": {"r²SCAN+rVV10": 12, "range_over_the_functionals": [12, 13]}}, "in_r²SCAN+rVV10": {"geometry": {"about": "A bond here is a distance within 0.4 Å of the sum of two covalent radii, or 0.3 Å with H.", "binding": "No atom of it is within bonding distance of the surface, and it has no ordinary hydrogen bond.", "pair_that_comes_nearest_to_a_bond_ang": {"adsorbate Cl to surface Ag": 3.24}, "height_of_its_lowest_Cl_over_the_outermost_Ag_ang": 3.23, "its_most_changed_bonds_free_and_adsorbed_ang": {"Si–Cl": [[2.022, 2.027], [2.022, 2.027], [2.022, 2.027], [2.022, 2.019]]}, "largest_move_in_the_slab_but_for_H_ang": {"Ag": 0.02}, "shortest_distance_to_its_periodic_images_ang": 8.22}, "parts_of_the_energy_eV": {"straining_the_slab": 0.0, "straining_the_adsorbate": 0.0, "joining_the_two_in_those_shapes": -0.51}, "rVV10's_term_within_the_whole_eV": -0.38, "bader_charges_e": {"net_on_the_adsorbate's_atoms": -0.03}, "dipole_of_the_free_adsorbate_debye": 0.0, "work_function_clean_and_covered_eV": [4.51, 4.14], "d_band_centre_of_the_clean_site_from_the_fermi_level_eV": {"Ag": -4.39}, "vibrations": {"about": "Harmonic and unscaled. The slab is fixed. Modes against the surface are rough, and those under 100 cm⁻¹ aren't listed.", "free_per_cm": [614, 611, 611, 416, 218, 218, 218, 145, 145], "adsorbed_per_cm": [615, 591, 591, 410, 215, 215, 212, 145, 145], "change_of_zero_point_energy_on_adsorption_eV": 0.01}, "structure": {"about": "In Å, from the slab's nearest atom, with z along the outward normal.", "cell_ang": [[11.53, 0.0, 0.0], [-5.765, 9.985, 0.0], [0.0, 0.0, 28.0]], "adsorbate": ["Si 0.00 1.64 3.91", "Cl 0.00 1.63 5.93", "Cl -1.65 2.60 3.24", "Cl 1.66 2.58 3.24", "Cl -0.01 -0.27 3.23"], "nearest_atoms_of_the_slab": ["Ag 0.00 0.00 0.00", "Ag -1.45 2.50 0.00", "Ag 1.45 2.50 0.00", "Ag -1.44 -2.50 0.01", "Ag 1.44 -2.50 0.01", "Ag 4.33 2.50 0.01", "Ag -4.33 2.50 0.01", "Ag -2.88 5.00 0.01", "Ag 2.88 5.00 0.01", "Ag 2.89 0.00 0.00"]}}, "as_the_other_functionals_relaxed_it": {"rev-vdW-DF2": {"lattice_longer_by_percent": 0.8, "distance_from_its_Cl_to_Ag_ang": 3.38}, "vdW-DF2": {"lattice_longer_by_percent": 6.2, "distance_from_its_Cl_to_Ag_ang": 3.62}}, "orbital_levels_from_the_vacuum_eV": {"about": "An empty level within 1.2 eV of the vacuum is left out.", "r²SCAN+rVV10": {"free_adsorbate": {"highest_filled": -8.47, "lowest_empty": -1.39}}}, "runs_below": "They are those on the slab with its adsorbate, and any that ran out of memory. The references' had like inputs, and are left out with their warnings. The first steps were stopped after six on purpose, which the DFT code can call a failure.", "run_times": ["relaxations with a learned potential, and not DFT (69 atoms): 9 s on one shared H100.", "search for poses with the learned potential PET-MAD-S 1.6.0 and D3 (69 atoms): 612 s on 16 vCPUs (AMD EPYC).", "r²SCAN+rVV10 first steps from several poses in the DFT code, 3 runs (69 atoms): 536 to 1,145 s each on 8 vCPUs (AMD EPYC).", "r²SCAN+rVV10 relaxation, 3 runs (69 atoms): 106 to 446 s each on 8 vCPUs (AMD EPYC).", "r²SCAN+rVV10 forces at displaced structures, for vibrations, in the DFT code (69 atoms): 2,628 s on 8 vCPUs (AMD EPYC).", "r²SCAN+rVV10 single point, 3 runs (69 atoms): 293 to 429 s each on 16 vCPUs (AMD EPYC, Intel Xeon).", "rev-vdW-DF2 relaxation, 2 runs (69 atoms): 199 to 208 s each on 8 vCPUs (AMD EPYC).", "rev-vdW-DF2 single point, 2 runs (69 atoms): 108 to 120 s each on 16 vCPUs (AMD EPYC, Intel Xeon).", "vdW-DF2 relaxation, 2 runs (69 atoms): 574 to 644 s each on 8 vCPUs (AMD EPYC).", "vdW-DF2 single point, 2 runs (69 atoms): 144 to 159 s each on 16 vCPUs (AMD EPYC)."]}